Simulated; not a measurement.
{"material": "YRh₂ on GaAs(110)", "family": "metallic compounds on III–V and II–VI semiconductors", "design": {"semiconductor": "GaAs", "face": "(110)", "contact": "YRh2"}, "name": "YRh₂ on GaAs(110)", "semiconductor": "GaAs", "semiconductor_face": "(110)", "contact": "YRh2", "contact_structure": "relaxed from COD 1537870", "contact_space_group": "Fd-3m", "spin": "none, so any magnetic order is left out", "terminating_element": null, "segregated_element": null, "method": "Periodic cells of alternating semiconductor and contact, each with two interfaces and its own orientation of the contact, which takes the strain. The learned potential PET-MAD chose each cell's endings and arrangement. Our DFT code then relaxed all but the semiconductor's middle in r²SCAN (PAW, 480 eV). A barrier joins r²SCAN's Fermi level to the bulk's HSE06 band edges through the electrostatic potential in that middle, with spin–orbit coupling in the valence edge. It and the interface energy are means of the cell's two interfaces. The interface energy is against the bulk semiconductor and the strained contact, whose strain energy is the learned potential's, at the chemical potentials given, which are in the middle of any range that is left free, and against the pure element for any added atoms. That with no reservoir has each cell at the potentials that favour it least, of those that the two crystals allow. A relaxation has settled once its forces are under 0.12 eV/Å and the next step promises under 0.03 eV, or once they are under 0.35 eV/Å and two steps have gained under 0.03 eV.", "check_against_measurements": {"summary": "This method failed its comparison with measurements on such contacts. Against 47 published barriers of cleanly laid contacts on III–V crystals, nearly all pure metals and two on an antimony-covered face, it was 0.30 eV off (root mean square), and 0.19 eV too low on average. The difference between two contacts on one crystal was 0.22 eV off, which is worse than the 0.17 eV of predicting none, though the difference between two semiconductors under one metal did beat that. These compounds, the ordered alloys and interface energies are unchecked. So these values are this method's, and aren't known to be a real contact's.", "properties": {}}, "notes": ["arsenic's chemical potential is against its layers as r²SCAN relaxed them, which lie much further apart than in grey arsenic", "every interface is clean and at 0 K; the search lets the outer 3 to 4 Å of each crystal mix, which for a reactive metal can take up most or all of the contact, as that may be only 11 Å thick", "the search is short and can miss the lowest arrangement, and the barriers have no image lowering or band bending", "the k-mesh is shifted to leave out the zone's centre, so states at a band's very edge aren't sampled; a negative barrier means that the Fermi level lies in the band, and its size is rough", "VASP supplied the band edges' small steps from the k-mesh to the true extrema, and the spin–orbit shift"], "caution": "Some of these results are doubtful; see the notes after them.", "electron_barrier_eV": 0.52, "hole_barrier_eV": 0.71, "hse06_band_gap_eV": 1.23, "interface_energy_J_per_m2": 0.06, "interface_energy_with_no_reservoir_J_per_m2": 0.69, "values_are": "means over the cells", "cells_without_a_result": 0, "barrier_standard_error_eV": 0.09, "barrier_standard_error_is": "from the difference between a cell's two interfaces", "chemical_potentials_against_the_elements_eV": {"Ga": -0.45, "As": -0.45, "Y": -1.18, "Rh": -0.59}, "cells": [{"contact_face": "(100)", "contact_strains_percent": [7.0, 0.8], "area_angstrom2": 91.0, "formula": "As58Ga59Rh48Y30", "electron_barrier_eV": 0.43, "hole_barrier_eV": 0.8, "interface_energy_J_per_m2": 0.11, "rough_electron_barriers_at_the_semiconductors_upper_and_lower_faces_from_the_field_in_its_middle_eV": [0.3, 0.56], "k_mesh": [6, 2, 1], "largest_force_eV_per_angstrom": 0.035, "relaxation_settled": true, "thickest_mixed_layer_angstrom": 2.4, "contact_atoms": 78, "contact_atoms_over_3.6_angstrom_from_the_semiconductors": 47, "structure_from_the_learned_potential": {"lattice_angstrom": [[0.0, 5.671, 0.0], [-16.039, 0.0, 0.0], [-6.411, 1.502, 44.719]], "species": ["Rh", "Rh", "Rh", "Rh", "Rh", "Rh", "Y", "Y", "Y", "Rh", "Rh", "Rh", "Rh", "Rh", "Rh", "Ga", "Y", "Y", "As", "As", "As", "Ga", "Ga", "Ga", "Ga", "Y", "Y", "Ga", "As", "Ga", "As", "As", "Ga", "As", "As", "As", "As", "As", "Ga", "Ga", "Ga", "Ga", "Ga", "Ga", "Ga", "Ga", "As", "As", "As", "As", "Ga", "As", "Ga", "As", "Ga", "As", "Ga", "As", "Ga", "As", "Ga", "As", "Ga", "As", "Ga", "As", "Ga", "As", "Ga", "As", "Ga", "As", "Ga", "As", "Ga", "As", "Ga", "As", "Ga", "As", "Ga", "As", "Ga", "As", "Ga", "As", "Ga", "As", "Ga", "As", "Ga", "As", "Ga", "As", "Ga", "As", "Ga", "As", "Ga", "As", "Ga", "As", "Ga", "As", "Ga", "As", "As", "As", "As", "As", "Ga", "Ga", "Ga", "Ga", "Ga", "Ga", "Ga", "Ga", "As", "As", "As", "As", "As", "Ga", "As", "Ga", "As", "Ga", "Ga", "As", "Y", "Y", "As", "Y", "As", "Ga", "Ga", "As", "Y", "Y", "Ga", "Rh", "Rh", "Rh", "Rh", "Rh", "Rh", "Y", "Y", "Y", "Rh", "Rh", "Rh", "Rh", "Rh", "Rh", "Y", "Y", "Y", "Rh", "Rh", "Rh", "Rh", "Rh", "Rh", "Y", "Y", "Y", "Rh", "Rh", "Rh", "Rh", "Rh", "Rh", "Y", "Y", "Y", "Rh", "Rh", "Rh", "Rh", "Rh", "Rh", "Y", "Y", "Y", "Rh", "Rh", "Rh", "Rh", "Rh", "Rh", "Y", "Y", "Y"], "cartesian_positions_angstrom": [[-9.767, 5.182, -17.812], [-9.798, 2.216, -17.755], [-4.503, 2.148, -17.628], [-15.095, 2.151, -17.603], [-4.467, 5.047, -17.613], [-15.169, 5.049, -17.606], [-1.756, 3.797, -16.954], [-12.315, 3.702, -16.943], [-7.316, 3.681, -16.908], [-11.097, 0.876, -15.924], [-8.478, 0.904, -15.869], [-3.108, 0.743, -15.778], [-13.776, 0.612, -15.73], [-5.778, 0.664, -15.667], [-0.37, 0.734, -15.653], [-9.807, 4.493, -15.376], [-4.549, 3.548, -15.093], [-15.042, 3.519, -14.945], [-1.752, 2.451, -14.446], [-12.421, 2.237, -14.409], [-7.102, 2.289, -14.294], [-7.364, 5.089, -14.169], [-12.235, 5.032, -14.173], [-4.529, 0.706, -13.618], [-14.914, 0.777, -13.544], [-1.818, 5.262, -13.504], [-9.869, 2.292, -13.116], [-2.928, 2.207, -12.226], [-15.639, 4.461, -12.081], [-13.868, 2.732, -11.99], [-4.235, 4.275, -12.018], [-8.24, 4.436, -11.991], [-6.344, 2.915, -11.912], [-11.824, 4.162, -11.938], [-10.017, 1.543, -10.187], [-2.006, 1.362, -10.092], [-6.05, 1.39, -10.008], [-13.947, 1.428, -9.941], [-15.927, 5.7, -10.0], [-11.915, 5.689, -10.021], [-8.122, 5.739, -9.932], [-4.033, 5.649, -9.935], [-10.038, 2.799, -8.069], [-2.002, 2.822, -8.039], [-6.052, 2.829, -8.011], [-13.987, 2.874, -7.984], [0.0, 4.243, -8.03], [-11.995, 4.273, -8.012], [-8.043, 4.239, -8.005], [-4.027, 4.205, -7.99], [-12.029, 0.0, -6.015], [-14.034, 1.418, -6.015], [-8.019, 0.0, -6.015], [-10.024, 1.418, -6.015], [-4.01, 0.0, -6.015], [-6.015, 1.418, -6.015], [0.0, 0.0, -6.015], [-2.005, 1.418, -6.015], [-10.024, 2.835, -4.01], [-12.029, 4.253, -4.01], [-6.015, 2.835, -4.01], [-8.019, 4.253, -4.01], [-2.005, 2.835, -4.01], [-4.01, 4.253, -4.01], [-14.034, 2.835, -4.01], [0.0, 4.253, -4.01], [-8.019, 0.0, -2.005], [-10.024, 1.418, -2.005], [-4.01, 0.0, -2.005], [-6.015, 1.418, -2.005], [0.0, 0.0, -2.005], [-2.005, 1.418, -2.005], [-12.029, 0.0, -2.005], [-14.034, 1.418, -2.005], [-6.015, 2.835, 0.0], [-8.019, 4.253, 0.0], [-2.005, 2.835, 0.0], [-4.01, 4.253, 0.0], [-14.034, 2.835, 0.0], [0.0, 4.253, 0.0], [-10.024, 2.835, 0.0], [-12.029, 4.253, 0.0], [-4.01, 0.0, 2.005], [-6.015, 1.418, 2.005], [0.0, 0.0, 2.005], [-2.005, 1.418, 2.005], [-12.029, 0.0, 2.005], [-14.034, 1.418, 2.005], [-8.019, 0.0, 2.005], [-10.024, 1.418, 2.005], [-2.005, 2.835, 4.01], [-4.01, 4.253, 4.01], [-14.034, 2.835, 4.01], [0.0, 4.253, 4.01], [-10.024, 2.835, 4.01], [-12.029, 4.253, 4.01], [-6.015, 2.835, 4.01], [-8.019, 4.253, 4.01], [0.0, 0.0, 6.015], [-2.005, 1.418, 6.015], [-12.029, 0.0, 6.015], [-14.034, 1.418, 6.015], [-8.019, 0.0, 6.015], [-10.024, 1.418, 6.015], [-4.01, 0.0, 6.015], [-6.015, 1.418, 6.015], [-8.017, 4.207, 7.947], [-12.044, 4.252, 8.017], [-3.988, 4.255, 8.037], [-0.019, 4.259, 8.062], [-5.986, 2.839, 7.997], [-10.05, 2.834, 8.008], [-14.044, 2.843, 8.021], [-2.009, 2.81, 8.056], [-8.035, 5.69, 9.839], [-12.009, 5.626, 10.03], [-0.02, 5.702, 10.057], [-4.006, 5.587, 10.086], [-6.002, 1.368, 9.976], [-10.03, 1.39, 10.005], [-14.021, 1.395, 10.059], [-2.033, 1.445, 10.178], [-8.134, 4.412, 11.846], [-6.258, 2.857, 11.874], [-11.877, 4.206, 12.064], [-9.893, 2.787, 11.999], [-16.015, 4.442, 12.169], [-14.017, 2.709, 12.125], [-1.941, 3.027, 12.159], [-4.148, 4.269, 12.219], [-13.776, 5.488, 13.56], [-3.89, 1.145, 13.628], [-6.512, 1.797, 14.216], [-6.912, 4.673, 14.313], [-9.798, 2.186, 14.442], [-14.938, 2.373, 14.546], [-12.337, 2.34, 14.572], [-1.506, 2.301, 14.642], [-10.787, 5.078, 15.218], [-0.418, 5.134, 15.407], [-4.663, 4.992, 15.954], [-13.616, 3.874, 16.04], [-8.302, 0.859, 15.998], [-13.619, 0.9, 16.162], [-2.765, 0.876, 16.244], [-8.475, 3.578, 16.162], [-2.696, 3.594, 16.34], [-5.502, 2.182, 16.918], [-10.914, 2.257, 17.235], [-0.1, 2.316, 17.364], [-6.726, 5.034, 17.627], [-12.126, 5.123, 17.89], [-1.407, 5.136, 18.086], [-14.781, 5.145, 18.07], [-9.446, 5.215, 17.97], [-4.02, 5.123, 18.237], [-2.89, 2.294, 19.033], [-13.495, 2.338, 19.052], [-8.143, 2.265, 18.902], [-0.124, 0.882, 19.892], [-10.84, 0.852, 19.814], [-5.621, 0.855, 19.735], [-0.12, 3.761, 19.91], [-10.81, 3.751, 19.788], [-5.613, 3.689, 19.74], [-2.817, 5.138, 20.794], [-13.46, 5.169, 20.718], [-8.162, 5.11, 20.619], [-14.832, 2.319, 21.672], [-9.508, 2.272, 21.601], [-4.229, 2.284, 21.571], [-1.505, 2.308, 21.656], [-12.16, 2.333, 21.608], [-6.87, 2.269, 21.632], [-0.116, 5.19, 22.559], [-10.798, 5.128, 22.565], [-5.56, 5.116, 22.54], [-13.467, 3.748, 23.423], [-8.193, 3.716, 23.421], [-2.904, 3.723, 23.417], [-13.445, 0.902, 23.436], [-8.191, 0.864, 23.466], [-2.915, 0.907, 23.433], [-0.162, 2.369, 24.258], [-10.826, 2.285, 24.297], [-5.542, 2.274, 24.291], [-12.185, 5.132, 25.284], [-6.822, 5.089, 25.248], [-1.484, 5.189, 25.149], [-14.87, 5.176, 25.163], [-9.548, 5.102, 25.27], [-4.196, 5.134, 25.281], [-13.493, 2.335, 26.133], [-8.175, 2.4, 26.165], [-2.875, 2.348, 26.113]]}, "structure_relaxed_in_r2scan": {"lattice_angstrom": [[0.0, 5.671, 0.0], [-16.039, 0.0, 0.0], [-6.405, 1.528, 44.688]], "species": ["Rh", "Rh", "Rh", "Rh", "Rh", "Rh", "Y", "Y", "Y", "Rh", "Rh", "Rh", "Rh", "Rh", "Rh", "Ga", "Y", "Y", "As", "As", "As", "Ga", "Ga", "Ga", "Ga", "Y", "Y", "Ga", "As", "Ga", "As", "As", "Ga", "As", "As", "As", "As", "As", "Ga", "Ga", "Ga", "Ga", "Ga", "Ga", "Ga", "Ga", "As", "As", "As", "As", "Ga", "As", "Ga", "As", "Ga", "As", "Ga", "As", "Ga", "As", "Ga", "As", "Ga", "As", "Ga", "As", "Ga", "As", "Ga", "As", "Ga", "As", "Ga", "As", "Ga", "As", "Ga", "As", "Ga", "As", "Ga", "As", "Ga", "As", "Ga", "As", "Ga", "As", "Ga", "As", "Ga", "As", "Ga", "As", "Ga", "As", "Ga", "As", "Ga", "As", "Ga", "As", "Ga", "As", "Ga", "As", "As", "As", "As", "As", "Ga", "Ga", "Ga", "Ga", "Ga", "Ga", "Ga", "Ga", "As", "As", "As", "As", "As", "Ga", "As", "Ga", "As", "Ga", "Ga", "As", "Y", "Y", "As", "Y", "As", "Ga", "Ga", "As", "Y", "Y", "Ga", "Rh", "Rh", "Rh", "Rh", "Rh", "Rh", "Y", "Y", "Y", "Rh", "Rh", "Rh", "Rh", "Rh", "Rh", "Y", "Y", "Y", "Rh", "Rh", "Rh", "Rh", "Rh", "Rh", "Y", "Y", "Y", "Rh", "Rh", "Rh", "Rh", "Rh", "Rh", "Y", "Y", "Y", "Rh", "Rh", "Rh", "Rh", "Rh", "Rh", "Y", "Y", "Y", "Rh", "Rh", "Rh", "Rh", "Rh", "Rh", "Y", "Y", "Y"], "cartesian_positions_angstrom": [[-9.739, 5.106, -17.837], [-9.783, 2.248, -17.754], [-4.517, 2.146, -17.646], [-15.054, 2.178, -17.603], [-4.433, 4.994, -17.607], [-15.188, 5.008, -17.603], [-1.754, 3.823, -16.894], [-12.274, 3.674, -16.915], [-7.333, 3.623, -16.867], [-11.086, 0.804, -16.024], [-8.464, 0.825, -15.967], [-3.103, 0.783, -15.776], [-13.786, 0.542, -15.771], [-5.762, 0.631, -15.713], [-0.366, 0.799, -15.673], [-9.799, 4.447, -15.349], [-4.585, 3.505, -15.075], [-14.98, 3.514, -14.93], [-1.744, 2.456, -14.4], [-12.339, 2.145, -14.43], [-7.152, 2.224, -14.269], [-7.348, 5.089, -14.178], [-12.22, 5.048, -14.178], [-4.564, 0.696, -13.612], [-14.89, 0.785, -13.55], [-1.831, 5.257, -13.525], [-9.861, 2.288, -13.044], [-2.968, 2.172, -12.19], [-15.652, 4.53, -12.078], [-13.952, 2.729, -11.987], [-4.207, 4.295, -12.038], [-8.229, 4.446, -11.992], [-6.332, 2.93, -11.91], [-11.88, 4.126, -11.952], [-10.032, 1.54, -10.154], [-2.002, 1.376, -10.044], [-6.045, 1.4, -10.002], [-13.963, 1.441, -9.924], [-15.939, 5.71, -9.972], [-11.941, 5.681, -10.048], [-8.116, 5.752, -9.941], [-4.024, 5.652, -9.925], [-10.05, 2.813, -8.062], [-2.007, 2.829, -8.034], [-6.056, 2.836, -8.012], [-13.994, 2.883, -7.978], [-0.003, 4.243, -8.017], [-12.006, 4.286, -8.013], [-8.047, 4.248, -8.008], [-4.032, 4.209, -7.982], [-12.029, 0.0, -6.015], [-14.034, 1.418, -6.015], [-8.019, 0.0, -6.015], [-10.024, 1.418, -6.015], [-4.01, 0.0, -6.015], [-6.015, 1.418, -6.015], [0.0, 0.0, -6.015], [-2.005, 1.418, -6.015], [-10.024, 2.835, -4.01], [-12.029, 4.253, -4.01], [-6.015, 2.835, -4.01], [-8.019, 4.253, -4.01], [-2.005, 2.835, -4.01], [-4.01, 4.253, -4.01], [-14.034, 2.835, -4.01], [0.0, 4.253, -4.01], [-8.019, 0.0, -2.005], [-10.024, 1.418, -2.005], [-4.01, 0.0, -2.005], [-6.015, 1.418, -2.005], [0.0, 0.0, -2.005], [-2.005, 1.418, -2.005], [-12.029, 0.0, -2.005], [-14.034, 1.418, -2.005], [-6.015, 2.835, 0.0], [-8.019, 4.253, 0.0], [-2.005, 2.835, 0.0], [-4.01, 4.253, 0.0], [-14.034, 2.835, 0.0], [0.0, 4.253, 0.0], [-10.024, 2.835, 0.0], [-12.029, 4.253, 0.0], [-4.01, 0.0, 2.005], [-6.015, 1.418, 2.005], [0.0, 0.0, 2.005], [-2.005, 1.418, 2.005], [-12.029, 0.0, 2.005], [-14.034, 1.418, 2.005], [-8.019, 0.0, 2.005], [-10.024, 1.418, 2.005], [-2.005, 2.835, 4.01], [-4.01, 4.253, 4.01], [-14.034, 2.835, 4.01], [0.0, 4.253, 4.01], [-10.024, 2.835, 4.01], [-12.029, 4.253, 4.01], [-6.015, 2.835, 4.01], [-8.019, 4.253, 4.01], [0.0, 0.0, 6.015], [-2.005, 1.418, 6.015], [-12.029, 0.0, 6.015], [-14.034, 1.418, 6.015], [-8.019, 0.0, 6.015], [-10.024, 1.418, 6.015], [-4.01, 0.0, 6.015], [-6.015, 1.418, 6.015], [-8.033, 4.206, 7.946], [-12.054, 4.254, 8.006], [-4.005, 4.262, 8.023], [-0.031, 4.261, 8.045], [-5.998, 2.839, 8.003], [-10.065, 2.831, 8.022], [-14.053, 2.845, 8.022], [-2.027, 2.82, 8.054], [-8.055, 5.682, 9.851], [-12.039, 5.607, 10.044], [-0.047, 5.72, 10.031], [-4.019, 5.591, 10.08], [-6.023, 1.366, 9.972], [-10.058, 1.379, 10.007], [-14.044, 1.407, 10.03], [-2.057, 1.465, 10.154], [-8.14, 4.388, 11.844], [-6.254, 2.837, 11.884], [-11.934, 4.146, 12.029], [-9.91, 2.766, 12.023], [-16.058, 4.484, 12.124], [-14.153, 2.707, 12.113], [-1.948, 3.027, 12.161], [-4.154, 4.259, 12.185], [-13.768, 5.434, 13.578], [-3.889, 1.082, 13.675], [-6.516, 1.81, 14.206], [-6.928, 4.686, 14.333], [-9.754, 2.203, 14.505], [-14.888, 2.384, 14.571], [-12.296, 2.298, 14.652], [-1.507, 2.298, 14.663], [-10.772, 5.075, 15.234], [-0.421, 5.116, 15.395], [-4.672, 4.967, 15.975], [-13.558, 3.876, 16.1], [-8.271, 0.883, 16.052], [-13.604, 0.842, 16.181], [-2.758, 0.862, 16.271], [-8.448, 3.62, 16.177], [-2.682, 3.621, 16.363], [-5.504, 2.156, 16.919], [-10.871, 2.262, 17.25], [-0.08, 2.306, 17.316], [-6.744, 5.06, 17.744], [-12.097, 5.116, 17.93], [-1.374, 5.128, 18.106], [-14.778, 5.134, 18.077], [-9.466, 5.206, 17.987], [-4.024, 5.156, 18.267], [-2.89, 2.301, 19.0], [-13.471, 2.328, 19.006], [-8.115, 2.269, 18.879], [-0.1, 0.909, 19.883], [-10.784, 0.862, 19.846], [-5.59, 0.874, 19.784], [-0.08, 3.765, 19.913], [-10.781, 3.744, 19.821], [-5.575, 3.668, 19.77], [-2.804, 5.14, 20.771], [-13.42, 5.168, 20.7], [-8.122, 5.109, 20.601], [-14.815, 2.334, 21.672], [-9.498, 2.284, 21.631], [-4.197, 2.267, 21.579], [-1.493, 2.323, 21.632], [-12.15, 2.324, 21.604], [-6.851, 2.284, 21.649], [-0.1, 5.204, 22.527], [-10.771, 5.131, 22.558], [-5.532, 5.118, 22.54], [-13.44, 3.735, 23.421], [-8.18, 3.728, 23.409], [-2.889, 3.718, 23.409], [-13.42, 0.915, 23.427], [-8.174, 0.863, 23.438], [-2.904, 0.935, 23.43], [-0.146, 2.378, 24.251], [-10.816, 2.291, 24.331], [-5.524, 2.289, 24.308], [-12.156, 5.144, 25.253], [-6.807, 5.12, 25.224], [-1.466, 5.192, 25.086], [-14.851, 5.155, 25.098], [-9.511, 5.132, 25.251], [-4.176, 5.172, 25.246], [-13.488, 2.31, 26.141], [-8.151, 2.44, 26.168], [-2.853, 2.352, 26.108]]}}, {"contact_face": "(100)", "contact_strains_percent": [7.0, 0.8], "area_angstrom2": 90.9, "formula": "As56Ga54Rh48Y28", "electron_barrier_eV": 0.49, "hole_barrier_eV": 0.73, "interface_energy_J_per_m2": 0.2, "rough_electron_barriers_at_the_semiconductors_upper_and_lower_faces_from_the_field_in_its_middle_eV": [0.6, 0.39], "k_mesh": [4, 2, 1], "largest_force_eV_per_angstrom": 0.106, "relaxation_settled": true, "thickest_mixed_layer_angstrom": 2.3, "contact_atoms": 76, "contact_atoms_over_3.6_angstrom_from_the_semiconductors": 48, "structure_from_the_learned_potential": {"lattice_angstrom": [[-8.019, 0.0, 0.0], [-4.01, -11.341, 0.0], [2.074, 1.098, 42.734]], "species": ["Rh", "Rh", "Rh", "Rh", "Rh", "Rh", "Y", "Y", "Y", "Rh", "Ga", "Rh", "Rh", "Rh", "Rh", "Ga", "Y", "Y", "As", "Ga", "As", "Ga", "As", "As", "Rh", "Y", "As", "Ga", "Ga", "As", "As", "Ga", "As", "Ga", "As", "As", "As", "As", "Ga", "Ga", "Ga", "Ga", "Ga", "Ga", "Ga", "Ga", "As", "As", "As", "As", "Ga", "As", "Ga", "As", "Ga", "As", "Ga", "As", "Ga", "As", "Ga", "As", "Ga", "As", "Ga", "As", "Ga", "As", "Ga", "As", "Ga", "As", "Ga", "As", "Ga", "As", "Ga", "As", "Ga", "As", "Ga", "As", "Ga", "As", "Ga", "As", "Ga", "As", "Ga", "As", "Ga", "As", "Ga", "As", "Ga", "As", "Ga", "As", "Ga", "As", "Ga", "As", "Ga", "As", "Ga", "As", "As", "As", "As", "Ga", "Ga", "As", "Ga", "Ga", "Ga", "Ga", "Ga", "As", "Ga", "As", "As", "As", "Ga", "Y", "As", "Ga", "As", "As", "As", "Y", "Y", "Y", "Rh", "Rh", "Rh", "Rh", "Rh", "Rh", "Y", "Y", "Y", "Rh", "Rh", "Rh", "Rh", "Rh", "Rh", "Y", "Y", "Y", "Rh", "Rh", "Rh", "Rh", "Rh", "Rh", "Y", "Y", "Y", "Rh", "Rh", "Rh", "Rh", "Rh", "Rh", "Y", "Y", "Y", "Rh", "Rh", "Rh", "Rh", "Rh", "Rh", "Y", "Y", "Y", "Rh", "Rh", "Rh", "Rh", "Rh", "Rh", "Y", "Y", "Y"], "cartesian_positions_angstrom": [[-9.791, -8.226, -18.035], [-5.744, -4.581, -17.886], [-7.745, -2.72, -17.876], [-1.596, -0.767, -17.864], [-3.801, -6.499, -17.783], [-7.729, -10.087, -17.733], [-2.778, -3.636, -17.12], [-6.663, -7.353, -17.079], [-6.438, 0.168, -16.901], [-5.627, -2.595, -16.25], [-5.669, -10.292, -16.25], [-9.73, -6.35, -16.069], [-3.546, -0.792, -16.066], [-3.705, -8.587, -15.956], [-7.578, -4.56, -15.836], [-9.025, -8.707, -15.787], [-8.571, -1.844, -15.182], [-4.358, -5.906, -14.89], [-5.746, -8.524, -14.458], [-3.811, -2.531, -14.446], [-1.83, -4.368, -14.359], [-7.862, -6.519, -14.369], [-10.474, -9.91, -14.11], [-6.099, -3.734, -14.084], [-6.135, -1.002, -13.995], [-7.655, -10.672, -13.877], [-8.068, -1.217, -12.22], [-1.877, -2.971, -12.097], [-10.183, -8.492, -12.035], [-3.969, -6.849, -12.083], [-8.067, -7.17, -12.034], [-5.89, -8.289, -11.899], [-3.991, -1.518, -11.97], [-6.167, -2.727, -11.83], [-5.994, -9.92, -10.062], [-10.04, -9.941, -10.055], [-1.959, -4.254, -10.02], [-6.029, -4.29, -9.982], [-8.026, -0.006, -10.059], [-3.966, -5.644, -10.002], [-8.027, -5.702, -10.014], [-4.0, 0.014, -9.983], [-10.035, -8.522, -8.02], [-6.008, -8.506, -8.017], [-1.983, -2.826, -8.013], [-6.031, -2.838, -8.005], [-8.017, -1.406, -8.039], [-4.005, -7.083, -8.023], [-8.025, -7.115, -8.022], [-4.007, -1.431, -8.012], [-8.019, -5.671, -6.015], [-10.024, -9.924, -6.015], [-4.01, -5.671, -6.015], [-6.015, -9.924, -6.015], [-4.01, 0.0, -6.015], [-6.015, -4.253, -6.015], [0.0, 0.0, -6.015], [-2.005, -4.253, -6.015], [-6.015, -2.835, -4.01], [-8.019, -7.088, -4.01], [-2.005, -2.835, -4.01], [-4.01, -7.088, -4.01], [-6.015, -8.506, -4.01], [-4.01, -1.418, -4.01], [-10.024, -8.506, -4.01], [-8.019, -1.418, -4.01], [-4.01, 0.0, -2.005], [-6.015, -4.253, -2.005], [0.0, 0.0, -2.005], [-2.005, -4.253, -2.005], [-4.01, -5.671, -2.005], [-6.015, -9.924, -2.005], [-8.019, -5.671, -2.005], [-10.024, -9.924, -2.005], [-6.015, -8.506, 0.0], [-4.01, -1.418, 0.0], [-10.024, -8.506, 0.0], [-8.019, -1.418, 0.0], [-2.005, -2.835, 0.0], [-4.01, -7.088, 0.0], [-6.015, -2.835, 0.0], [-8.019, -7.088, 0.0], [-4.01, -5.671, 2.005], [-6.015, -9.924, 2.005], [-8.019, -5.671, 2.005], [-10.024, -9.924, 2.005], [0.0, 0.0, 2.005], [-2.005, -4.253, 2.005], [-4.01, 0.0, 2.005], [-6.015, -4.253, 2.005], [-2.005, -2.835, 4.01], [-4.01, -7.088, 4.01], [-6.015, -2.835, 4.01], [-8.019, -7.088, 4.01], [-10.024, -8.506, 4.01], [-8.019, -1.418, 4.01], [-6.015, -8.506, 4.01], [-4.01, -1.418, 4.01], [0.0, 0.0, 6.015], [-2.005, -4.253, 6.015], [-4.01, 0.0, 6.015], [-6.015, -4.253, 6.015], [-8.019, -5.671, 6.015], [-10.024, -9.924, 6.015], [-4.01, -5.671, 6.015], [-6.015, -9.924, 6.015], [-8.063, -1.381, 7.98], [-3.999, -1.382, 8.014], [-3.988, -7.139, 8.024], [-6.023, -2.707, 7.909], [-2.013, -2.79, 7.95], [-8.027, -7.132, 8.115], [-6.034, -8.586, 8.104], [-10.042, -8.615, 8.09], [-3.865, -5.507, 9.837], [-8.269, -0.178, 10.114], [-7.87, -5.465, 9.941], [-5.856, -4.109, 9.856], [-4.005, -0.054, 10.078], [-1.833, -4.029, 10.045], [-6.137, -9.824, 10.251], [-10.177, -10.14, 10.161], [-8.514, -2.264, 11.708], [-9.758, -7.859, 11.823], [-4.391, -6.674, 11.956], [-5.777, -3.393, 12.198], [-3.866, -1.557, 12.219], [-7.823, -5.764, 12.465], [-5.376, -10.951, 12.952], [-6.477, -0.194, 12.932], [-2.612, -4.405, 12.962], [-6.438, -8.323, 13.105], [-1.807, -1.78, 13.805], [-7.725, -3.492, 13.726], [-5.539, -5.372, 13.73], [-7.676, -11.044, 13.944], [-3.498, -7.312, 14.097], [-9.502, -9.002, 14.17], [-4.707, -2.512, 14.923], [-8.633, -6.346, 15.082], [-4.362, -9.872, 15.285], [-7.63, -1.586, 15.622], [-1.573, -3.499, 15.752], [-3.621, -5.336, 15.738], [-9.592, -11.036, 15.786], [-7.49, -9.189, 15.82], [-5.621, -7.17, 15.813], [-6.638, -4.38, 16.674], [-2.542, -0.648, 16.597], [-10.478, -8.129, 16.982], [-7.58, -7.246, 17.654], [-3.606, -3.459, 17.554], [-11.601, -11.114, 17.657], [-9.662, -5.333, 17.641], [-5.666, -1.615, 17.545], [-5.585, -9.054, 17.713], [-8.617, -2.51, 18.48], [-8.532, -10.165, 18.528], [-4.634, -6.252, 18.515], [-7.617, -5.306, 19.393], [-3.603, -1.563, 19.356], [-3.551, -9.182, 19.453], [-9.575, -7.224, 19.494], [-5.602, -3.444, 19.405], [-5.584, -11.03, 19.429], [-2.623, -4.376, 20.302], [-6.603, -0.635, 20.337], [-6.609, -8.182, 20.344], [-3.622, -7.252, 21.208], [-7.607, -3.433, 21.229], [-7.61, -11.032, 21.205], [-5.605, -5.349, 21.215], [-1.617, -1.614, 21.203], [-9.576, -9.162, 21.242], [-4.618, -2.531, 22.132], [-4.57, -10.035, 22.136], [-8.61, -6.218, 22.075], [-3.598, -5.356, 23.002], [-7.64, -1.524, 23.032], [-7.564, -9.14, 23.047], [-5.614, -7.246, 23.024], [-1.622, -3.499, 23.062], [-9.557, -11.056, 23.08], [-6.625, -4.369, 23.932], [-2.597, -0.603, 23.802], [-10.491, -8.176, 23.858]]}, "structure_relaxed_in_r2scan": {"lattice_angstrom": [[-8.019, 0.0, 0.0], [-4.01, -11.341, 0.0], [2.077, 1.086, 42.732]], "species": ["Rh", "Rh", "Rh", "Rh", "Rh", "Rh", "Y", "Y", "Y", "Rh", "Ga", "Rh", "Rh", "Rh", "Rh", "Ga", "Y", "Y", "As", "Ga", "As", "Ga", "As", "As", "Rh", "Y", "As", "Ga", "Ga", "As", "As", "Ga", "As", "Ga", "As", "As", "As", "As", "Ga", "Ga", "Ga", "Ga", "Ga", "Ga", "Ga", "Ga", "As", "As", "As", "As", "Ga", "As", "Ga", "As", "Ga", "As", "Ga", "As", "Ga", "As", "Ga", "As", "Ga", "As", "Ga", "As", "Ga", "As", "Ga", "As", "Ga", "As", "Ga", "As", "Ga", "As", "Ga", "As", "Ga", "As", "Ga", "As", "Ga", "As", "Ga", "As", "Ga", "As", "Ga", "As", "Ga", "As", "Ga", "As", "Ga", "As", "Ga", "As", "Ga", "As", "Ga", "As", "Ga", "As", "Ga", "As", "As", "As", "As", "Ga", "Ga", "As", "Ga", "Ga", "Ga", "Ga", "Ga", "As", "Ga", "As", "As", "As", "Ga", "Y", "As", "Ga", "As", "As", "As", "Y", "Y", "Y", "Rh", "Rh", "Rh", "Rh", "Rh", "Rh", "Y", "Y", "Y", "Rh", "Rh", "Rh", "Rh", "Rh", "Rh", "Y", "Y", "Y", "Rh", "Rh", "Rh", "Rh", "Rh", "Rh", "Y", "Y", "Y", "Rh", "Rh", "Rh", "Rh", "Rh", "Rh", "Y", "Y", "Y", "Rh", "Rh", "Rh", "Rh", "Rh", "Rh", "Y", "Y", "Y", "Rh", "Rh", "Rh", "Rh", "Rh", "Rh", "Y", "Y", "Y"], "cartesian_positions_angstrom": [[-9.79, -8.244, -18.036], [-5.749, -4.599, -17.879], [-7.754, -2.727, -17.915], [-1.518, -0.724, -17.898], [-3.85, -6.474, -17.841], [-7.73, -10.033, -17.753], [-2.774, -3.628, -17.104], [-6.646, -7.355, -17.053], [-6.416, 0.194, -16.884], [-5.684, -2.55, -16.268], [-5.684, -10.3, -16.24], [-9.742, -6.345, -16.128], [-3.506, -0.809, -16.129], [-3.695, -8.548, -15.979], [-7.612, -4.554, -15.821], [-9.029, -8.691, -15.746], [-8.591, -1.828, -15.206], [-4.322, -5.898, -14.847], [-5.735, -8.547, -14.462], [-3.853, -2.496, -14.481], [-1.87, -4.332, -14.338], [-7.89, -6.552, -14.398], [-10.49, -9.926, -14.093], [-6.099, -3.742, -14.099], [-6.218, -1.047, -13.962], [-7.678, -10.68, -13.928], [-8.092, -1.223, -12.189], [-1.862, -2.984, -12.082], [-10.158, -8.518, -12.041], [-3.948, -6.873, -12.067], [-8.056, -7.165, -12.031], [-5.884, -8.308, -11.914], [-3.944, -1.507, -11.974], [-6.146, -2.703, -11.832], [-5.996, -9.914, -10.046], [-10.036, -9.95, -10.045], [-1.956, -4.255, -9.997], [-6.026, -4.283, -9.987], [-8.034, -0.008, -10.052], [-3.963, -5.64, -10.009], [-8.029, -5.705, -10.028], [-3.99, 0.01, -9.993], [-10.031, -8.523, -8.03], [-6.007, -8.501, -8.021], [-1.982, -2.819, -8.011], [-6.028, -2.836, -8.01], [-8.015, -1.403, -8.028], [-4.003, -7.081, -8.02], [-8.022, -7.11, -8.019], [-4.007, -1.427, -8.01], [-8.019, -5.671, -6.015], [-10.024, -9.924, -6.015], [-4.01, -5.671, -6.015], [-6.015, -9.924, -6.015], [-4.01, 0.0, -6.015], [-6.015, -4.253, -6.015], [0.0, 0.0, -6.015], [-2.005, -4.253, -6.015], [-6.015, -2.835, -4.01], [-8.019, -7.088, -4.01], [-2.005, -2.835, -4.01], [-4.01, -7.088, -4.01], [-6.015, -8.506, -4.01], [-4.01, -1.418, -4.01], [-10.024, -8.506, -4.01], [-8.019, -1.418, -4.01], [-4.01, 0.0, -2.005], [-6.015, -4.253, -2.005], [0.0, 0.0, -2.005], [-2.005, -4.253, -2.005], [-4.01, -5.671, -2.005], [-6.015, -9.924, -2.005], [-8.019, -5.671, -2.005], [-10.024, -9.924, -2.005], [-6.015, -8.506, 0.0], [-4.01, -1.418, 0.0], [-10.024, -8.506, 0.0], [-8.019, -1.418, 0.0], [-2.005, -2.835, 0.0], [-4.01, -7.088, 0.0], [-6.015, -2.835, 0.0], [-8.019, -7.088, 0.0], [-4.01, -5.671, 2.005], [-6.015, -9.924, 2.005], [-8.019, -5.671, 2.005], [-10.024, -9.924, 2.005], [0.0, 0.0, 2.005], [-2.005, -4.253, 2.005], [-4.01, 0.0, 2.005], [-6.015, -4.253, 2.005], [-2.005, -2.835, 4.01], [-4.01, -7.088, 4.01], [-6.015, -2.835, 4.01], [-8.019, -7.088, 4.01], [-10.024, -8.506, 4.01], [-8.019, -1.418, 4.01], [-6.015, -8.506, 4.01], [-4.01, -1.418, 4.01], [0.0, 0.0, 6.015], [-2.005, -4.253, 6.015], [-4.01, 0.0, 6.015], [-6.015, -4.253, 6.015], [-8.019, -5.671, 6.015], [-10.024, -9.924, 6.015], [-4.01, -5.671, 6.015], [-6.015, -9.924, 6.015], [-8.044, -1.382, 7.961], [-3.986, -1.379, 8.011], [-3.984, -7.14, 8.025], [-6.009, -2.714, 7.919], [-2.002, -2.782, 7.94], [-8.023, -7.12, 8.102], [-6.034, -8.591, 8.113], [-10.03, -8.614, 8.101], [-3.849, -5.516, 9.857], [-8.233, -0.195, 10.104], [-7.868, -5.478, 9.953], [-5.85, -4.121, 9.859], [-3.954, -0.059, 10.097], [-1.818, -4.005, 10.033], [-6.08, -9.84, 10.233], [-10.13, -10.168, 10.145], [-8.52, -2.256, 11.709], [-9.82, -7.891, 11.87], [-4.434, -6.687, 11.954], [-5.798, -3.386, 12.199], [-3.851, -1.54, 12.235], [-7.878, -5.772, 12.462], [-5.412, -10.941, 13.029], [-6.499, -0.207, 12.942], [-2.639, -4.442, 12.945], [-6.448, -8.331, 13.059], [-1.82, -1.816, 13.811], [-7.722, -3.504, 13.762], [-5.555, -5.344, 13.77], [-7.734, -11.09, 14.002], [-3.526, -7.269, 14.12], [-9.534, -9.03, 14.188], [-4.716, -2.529, 14.9], [-8.65, -6.37, 15.06], [-4.337, -9.808, 15.267], [-7.639, -1.582, 15.662], [-1.583, -3.528, 15.772], [-3.608, -5.325, 15.796], [-9.605, -11.033, 15.843], [-7.499, -9.179, 15.853], [-5.642, -7.162, 15.839], [-6.647, -4.398, 16.664], [-2.532, -0.649, 16.574], [-10.468, -8.131, 16.993], [-7.592, -7.235, 17.676], [-3.628, -3.443, 17.566], [-11.609, -11.081, 17.655], [-9.667, -5.354, 17.638], [-5.634, -1.623, 17.544], [-5.589, -9.062, 17.71], [-8.613, -2.507, 18.463], [-8.521, -10.166, 18.53], [-4.638, -6.249, 18.529], [-7.607, -5.291, 19.404], [-3.601, -1.552, 19.348], [-3.573, -9.158, 19.473], [-9.578, -7.213, 19.515], [-5.614, -3.431, 19.409], [-5.594, -11.034, 19.426], [-2.616, -4.356, 20.292], [-6.612, -0.636, 20.317], [-6.608, -8.19, 20.343], [-3.596, -7.256, 21.245], [-7.607, -3.432, 21.234], [-7.59, -11.04, 21.194], [-5.616, -5.339, 21.208], [-1.614, -1.591, 21.19], [-9.581, -9.161, 21.242], [-4.631, -2.538, 22.133], [-4.562, -10.045, 22.16], [-8.625, -6.216, 22.083], [-3.618, -5.318, 22.963], [-7.65, -1.537, 23.027], [-7.577, -9.16, 23.031], [-5.638, -7.231, 22.993], [-1.626, -3.483, 23.036], [-9.544, -11.084, 23.034], [-6.648, -4.398, 23.957], [-2.597, -0.618, 23.829], [-10.465, -8.178, 23.894]]}}, {"contact_face": "(110)", "contact_strains_percent": [7.0, 7.0], "area_angstrom2": 45.5, "formula": "As25Ga25Rh19Y13", "electron_barrier_eV": 0.63, "hole_barrier_eV": 0.6, "interface_energy_J_per_m2": -0.14, "rough_electron_barriers_at_the_semiconductors_upper_and_lower_faces_from_the_field_in_its_middle_eV": [0.83, 0.43], "k_mesh": [6, 4, 1], "largest_force_eV_per_angstrom": 0.11, "relaxation_settled": true, "thickest_mixed_layer_angstrom": 3.4, "contact_atoms": 32, "contact_atoms_over_3.6_angstrom_from_the_semiconductors": 12, "structure_from_the_learned_potential": {"lattice_angstrom": [[0.0, 5.671, 0.0], [-8.019, 0.0, 0.0], [3.58, 2.244, 38.552]], "species": ["Y", "Y", "Rh", "Rh", "As", "Rh", "Rh", "Y", "Rh", "Y", "Ga", "As", "Y", "As", "Ga", "Ga", "Ga", "Ga", "As", "As", "Ga", "As", "Ga", "As", "Ga", "As", "Ga", "As", "Ga", "As", "Ga", "As", "Ga", "As", "Ga", "As", "Ga", "As", "Ga", "As", "Ga", "As", "Ga", "As", "Ga", "As", "Ga", "As", "As", "As", "Ga", "Ga", "Ga", "Ga", "As", "As", "Ga", "Y", "Rh", "Y", "As", "As", "Rh", "Ga", "Rh", "Rh", "Y", "Y", "Rh", "Rh", "Y", "Rh", "Y", "Rh", "Rh", "Rh", "Y", "Rh", "Y", "Rh", "Rh", "Rh"], "cartesian_positions_angstrom": [[-0.827, 4.316, -15.856], [-2.71, 1.518, -15.788], [-5.736, 5.836, -15.454], [-5.755, 2.9, -15.453], [-3.858, 4.308, -14.407], [-7.718, 1.558, -14.157], [-2.013, 5.721, -13.463], [-7.242, 4.386, -13.208], [-2.009, 2.921, -13.396], [-4.779, 1.538, -13.003], [-0.538, 1.414, -11.865], [-5.266, 4.745, -11.347], [-2.439, 4.57, -10.908], [-2.616, 1.755, -10.254], [-7.346, 5.621, -10.174], [-4.84, 0.764, -9.443], [-5.919, 2.72, -8.076], [-2.033, 2.836, -8.049], [-7.949, 4.218, -8.165], [-4.049, 4.384, -8.061], [-4.01, 0.0, -6.015], [-6.015, 1.418, -6.015], [0.0, 0.0, -6.015], [-2.005, 1.418, -6.015], [-2.005, 2.835, -4.01], [-4.01, 4.253, -4.01], [-6.015, 2.835, -4.01], [0.0, 4.253, -4.01], [0.0, 0.0, -2.005], [-2.005, 1.418, -2.005], [-4.01, 0.0, -2.005], [-6.015, 1.418, -2.005], [-6.015, 2.835, 0.0], [0.0, 4.253, 0.0], [-2.005, 2.835, 0.0], [-4.01, 4.253, 0.0], [-4.01, 0.0, 2.005], [-6.015, 1.418, 2.005], [0.0, 0.0, 2.005], [-2.005, 1.418, 2.005], [-2.005, 2.835, 4.01], [-4.01, 4.253, 4.01], [-6.015, 2.835, 4.01], [0.0, 4.253, 4.01], [0.0, 0.0, 6.015], [-2.005, 1.418, 6.015], [-4.01, 0.0, 6.015], [-6.015, 1.418, 6.015], [-4.003, 4.222, 7.929], [-8.017, 4.29, 8.11], [-6.028, 2.868, 7.973], [-1.992, 2.797, 8.091], [-4.081, 5.483, 9.969], [-7.897, 5.652, 10.284], [-5.928, 1.607, 10.097], [-2.092, 1.32, 10.167], [-3.895, 3.56, 11.596], [-0.236, 3.065, 11.55], [-2.394, 1.858, 12.758], [-5.231, 0.804, 12.81], [-2.127, 5.025, 13.084], [-6.404, 3.704, 13.555], [-4.056, 3.728, 14.054], [-8.193, 1.035, 14.165], [-6.206, 5.228, 15.375], [-6.12, 2.229, 15.441], [-1.112, 3.716, 15.455], [-3.183, 0.912, 15.526], [-4.139, 3.748, 16.675], [-8.199, 0.906, 16.625], [-5.144, 0.918, 18.086], [-2.152, 5.155, 17.906], [-6.995, 3.747, 17.938], [-2.164, 2.338, 17.911], [-8.162, 0.91, 19.152], [-4.119, 3.771, 19.227], [-1.255, 3.765, 20.354], [-6.166, 2.355, 20.4], [-2.913, 0.928, 20.494], [-6.17, 5.156, 20.404], [-4.092, 3.73, 21.785], [-8.124, 0.948, 21.719]]}, "structure_relaxed_in_r2scan": {"lattice_angstrom": [[0.0, 5.671, 0.0], [-8.019, 0.0, 0.0], [3.618, 2.221, 38.491]], "species": ["Y", "Y", "Rh", "Rh", "As", "Rh", "Rh", "Y", "Rh", "Y", "Ga", "As", "Y", "As", "Ga", "Ga", "Ga", "Ga", "As", "As", "Ga", "As", "Ga", "As", "Ga", "As", "Ga", "As", "Ga", "As", "Ga", "As", "Ga", "As", "Ga", "As", "Ga", "As", "Ga", "As", "Ga", "As", "Ga", "As", "Ga", "As", "Ga", "As", "As", "As", "Ga", "Ga", "Ga", "Ga", "As", "As", "Ga", "Y", "Rh", "Y", "As", "As", "Rh", "Ga", "Rh", "Rh", "Y", "Y", "Rh", "Rh", "Y", "Rh", "Y", "Rh", "Rh", "Rh", "Y", "Rh", "Y", "Rh", "Rh", "Rh"], "cartesian_positions_angstrom": [[-0.891, 4.313, -15.791], [-2.814, 1.518, -15.722], [-5.74, 5.856, -15.438], [-5.75, 2.905, -15.408], [-3.871, 4.334, -14.381], [-7.707, 1.594, -14.147], [-2.053, 5.799, -13.473], [-7.279, 4.444, -13.172], [-2.019, 2.92, -13.392], [-4.775, 1.617, -12.884], [-0.522, 1.483, -11.827], [-5.274, 4.765, -11.342], [-2.434, 4.562, -10.973], [-2.648, 1.75, -10.272], [-7.405, 5.556, -10.2], [-4.878, 0.739, -9.412], [-5.906, 2.727, -8.094], [-2.038, 2.828, -8.074], [-7.953, 4.2, -8.139], [-4.035, 4.38, -8.057], [-4.01, 0.0, -6.015], [-6.015, 1.418, -6.015], [0.0, 0.0, -6.015], [-2.005, 1.418, -6.015], [-2.005, 2.835, -4.01], [-4.01, 4.253, -4.01], [-6.015, 2.835, -4.01], [0.0, 4.253, -4.01], [0.0, 0.0, -2.005], [-2.005, 1.418, -2.005], [-4.01, 0.0, -2.005], [-6.015, 1.418, -2.005], [-6.015, 2.835, 0.0], [0.0, 4.253, 0.0], [-2.005, 2.835, 0.0], [-4.01, 4.253, 0.0], [-4.01, 0.0, 2.005], [-6.015, 1.418, 2.005], [0.0, 0.0, 2.005], [-2.005, 1.418, 2.005], [-2.005, 2.835, 4.01], [-4.01, 4.253, 4.01], [-6.015, 2.835, 4.01], [0.0, 4.253, 4.01], [0.0, 0.0, 6.015], [-2.005, 1.418, 6.015], [-4.01, 0.0, 6.015], [-6.015, 1.418, 6.015], [-4.01, 4.217, 7.936], [-8.03, 4.291, 8.084], [-6.04, 2.863, 7.986], [-1.994, 2.782, 8.097], [-4.076, 5.527, 9.958], [-7.925, 5.652, 10.263], [-5.979, 1.584, 10.101], [-2.076, 1.333, 10.156], [-3.865, 3.66, 11.654], [-0.274, 3.106, 11.626], [-2.511, 1.855, 12.736], [-5.204, 0.772, 12.786], [-2.101, 5.047, 13.14], [-6.421, 3.697, 13.616], [-4.07, 3.763, 14.116], [-8.194, 1.067, 14.182], [-6.21, 5.258, 15.411], [-6.073, 2.235, 15.533], [-1.111, 3.741, 15.471], [-3.19, 0.956, 15.508], [-4.086, 3.816, 16.717], [-8.24, 0.888, 16.628], [-5.112, 0.922, 18.106], [-2.156, 5.206, 17.954], [-6.959, 3.748, 17.909], [-2.165, 2.337, 17.955], [-8.106, 0.994, 19.143], [-4.094, 3.774, 19.246], [-1.225, 3.781, 20.334], [-6.134, 2.366, 20.405], [-2.904, 0.938, 20.546], [-6.159, 5.128, 20.387], [-4.051, 3.743, 21.75], [-8.124, 0.886, 21.681]]}}], "notes_on_the_results": {"notes": ["in all of its cells the two crystals have mixed, so the interface isn't abrupt: the barrier there is that of the mixed layer found, and not of the contact's own crystal and face, and the interface energy includes the heat of that reaction, as far as this thin cell and short search let it go", "the search could add or remove atoms at the chemical potentials given, as if from a reservoir, and the interface energy includes what that gained; had the two crystals been their only source, with pure elements left over, the same cells would give 0.69 J/m², or less if those elements reacted in turn", "the calculated gap is 0.2 to 0.4 eV narrower than the measured one"]}, "run_times": ["structure search with the learned potential PET-MAD, 3 runs (82 to 195 atoms): 522 to 1,450 s each on 16 vCPUs (AMD EPYC, Intel Xeon).", "r²SCAN relaxation in our DFT code, 2 runs (186 to 195 atoms): 159 to 527 s each on 60 vCPUs (AMD EPYC, Intel Xeon).", "r²SCAN single point in our DFT code (195 atoms): 1,945 s on 60 vCPUs (Intel Xeon).", "r²SCAN single point in our DFT code (186 atoms): 218 s on 60 vCPUs (AMD EPYC).", "r²SCAN relaxation in our DFT code (82 atoms): 107 s on 16 vCPUs (Intel Xeon).", "r²SCAN single point in our DFT code (82 atoms): 113 s on 16 vCPUs (AMD EPYC)."]}